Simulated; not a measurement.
{"property": "formation energy and charge levels of a defect in a 2D semiconductor or insulator", "host": "monolayer WSe₂ (2H) under 2% biaxial tension", "formula": "WSe2", "defect": "B on a site of Se", "symbol": "B_Se", "series": ["Atoms on a site of Se, in monolayer WSe₂ under 2% biaxial tension, with what is put in changing", "B_Se in monolayer WSe₂, with the biaxial strain changing"], "method": "Plane-wave PAW DFT in our DFT code, on a free-standing monolayer that repeats only in its plane, with no symmetry and no vibrations. r²SCAN+rVV10 made 64 rough relaxations in a cell of 48 sites at one k-point, from different sites, remade bonds, random moves and net spins, and from the lowest neutral shapes among 120 relaxations in a learned potential. The search had no starts from the learned potential PET-MAD. In 3,051 other cases its starts gave a neutral form over 0.1 eV (4% of a typical gap) below the other first starts' in 1.0%, and such a form of another defect in 2.4%. That test covered only neutral states. r²SCAN+rVV10 relaxed the lowest few at each charge in the main cell of 108 sites at Γ, and HSE06, which has no dispersion here, relaxed the lowest few of those, and each charge's shape at the next. r²SCAN+rVV10 also tried HSE06's lowest. rev-vdW-DF2 relaxed only r²SCAN+rVV10's lowest, or failing that HSE06's. Each of these three functionals has its own lattice, which is strained and held. Forces were brought under 0.025 eV/Å. The charges from −2 to +2 were tried. The screened hybrid is a single point on HSE06's structure. It is r²SCAN with a share of exact exchange that follows the sheet's calculated screening, from 6% at short range to 100% at long range. Spin–orbit coupling is only in the values that name it, which are single points with any moment along the normal. Each listed charge's lowest state in the main cell was tested by our DFT code's search for lower electronic states. A charged cell is corrected to a lone defect by our own form of the dielectric-slab correction (after Komsa and others, Phys. Rev. X 4, 031044), with r²SCAN+rVV10's static polarisabilities and the far atoms' potentials.", "lab_check_and_known_error": "This kind missed its lab check for levels, sites and ionisation energies, and passed it for the type of doping. The levels were measured by tunnelling in Mo and W dichalcogenides on substrates, while these sheets are free, and are themselves uncertain by 0.1 to 0.35 eV. With spin–orbit shifts added, HSE06's one-electron levels missed 21 measured depths by 0.30 eV on average (14% of the gap, against a mark of 10%), mostly by being shallower, and ordered 87% of clearly different pairs rightly. Its charge transition levels missed 12 by 0.29 eV (15%), the screened hybrid's by 0.27 (14%), and both ordered only 55% rightly. HSE06 had the measured type of doping in 24 of 26 cases, and the site, shape or spin in 10 of 14, some of them measured on thicker crystals, and two hosts' ionisation energies missed by 3% on average. Before doubtful measurements were set aside those were 25 of 29, 10 of 15 and, for three hosts, 6%. No formation energy was checked against a measurement. In r²SCAN+rVV10, and mostly in Mo and W dichalcogenides, a cell about twice as large moved formation energies and levels by 0.02 eV on average (under 1% of the mean energy or gap), though a shallow carrier's can move by 0.2. In that functional VASP repeated 49 formation energies to 0.02 eV on average (0.7% of their mean size), and 99 levels to under 0.01 eV (0.3% of the gap). In 59 cases from across this kind, a search with three times the starts found an HSE06 state that was over 0.1 eV lower (4% of a typical gap) at 10 of 195 charges, by up to 0.85 eV, though at none in a Mo or W dichalcogenide.", "definitions": "A defect counts as named while its guests stay near their sites and no other atom leaves its own by most of a bond. Other defects of the same atoms, such as swaps, weren't searched in full. Charge transition levels are thermodynamic, between the lowest shapes and spins found at each charge, and include the weakly screened energy of charging a sheet in vacuum. Of the band gaps, only the screened hybrid's and G₀W₀'s have that energy too, so a level just beyond another method's edge (a negative depth) can be inside a free sheet's gap. The screened hybrid's depths can be a few tenths of an eV too large, as its gap is mostly wider than G₀W₀'s and lacks spin–orbit coupling. A substrate or a dielectric would narrow the gap, and make donors and acceptors shallower. A carrier spreads over the cell if its mean weight on the outer half of the atoms is over 60% of that on all. A charge that is only such a carrier isn't counted, and a method that doesn't hold a charge has no value for its levels. A defect that is positive at mid-gap acts as a donor, and one that is negative as an acceptor, while a neutral one may still be a deep trap. There two charges are given where a level lies within 0.1 eV, and a neutral defect's spread carrier counts as given up. The screening length is 2π times the in-plane polarisability. One-electron levels are Kohn–Sham eigenvalues above that method's valence band, aligned by the far atoms with no charge correction. They're among the ten bands on either side of the last filled one, less those that spread over the cell. Without spin or spin–orbit coupling each holds two electrons. HSE06's solid reservoirs have r²SCAN+rVV10's cells, which are scaled to its own minimum unless they hold layers, chains or molecules. In a limit that is rich in one of the host's elements, the monolayer sets the other's, and no further compound is considered. A method in which the monolayer is unstable against its elements has no such limits. Heights count from the bent sheet, and nearest atoms are in Å from the defect's middle, with z along the normal. Moments are Hirshfeld's. A small v is a vacancy.", "notes": ["At the charge +2, r²SCAN+rVV10 didn't hold a further hole at the defect.", "At the charge -2, r²SCAN+rVV10 didn't hold a further electron at the defect."], "host_values": {"lattice_constants_Å": {"HSE06": [3.353], "r²SCAN+rVV10": [3.365], "rev-vdW-DF2": [3.37]}, "bonds_in_HSE06_Å": {"W–Se": [2.54]}, "band_gap_eV": {"HSE06": 1.79, "screened hybrid": 2.29, "r²SCAN+rVV10": 1.46, "rev-vdW-DF2": 1.37, "r²SCAN+rVV10 with spin–orbit coupling": 1.17}, "valence_band_from_the_vacuum_eV": {"HSE06": -5.56, "screened hybrid": -5.84, "r²SCAN+rVV10": -5.44, "rev-vdW-DF2": -5.41, "r²SCAN+rVV10 with spin–orbit coupling": -5.17}, "static_screening_length_in_r²SCAN+rVV10_Å": 45.5, "formation_energy_eV_per_formula_unit": {"HSE06": -1.91, "r²SCAN+rVV10": -1.59, "rev-vdW-DF2": -1.45}}, "formation_energy_when_neutral_eV": {"from α-B and solid Se (P3_121)": {"HSE06": 3.52, "r²SCAN+rVV10": 3.41, "rev-vdW-DF2": 3.27}, "on the two limits": "They are lower bounds, since a guest's own compounds with the host's elements may form first, which can raise them by several eV.", "W-rich, with B from α-B": {"HSE06": 2.56, "r²SCAN+rVV10": 2.61, "rev-vdW-DF2": 2.55}, "Se-rich, with B from α-B": {"HSE06": 3.52, "r²SCAN+rVV10": 3.41, "rev-vdW-DF2": 3.27}}, "charge_with_the_Fermi_level_at_mid_gap": {"HSE06": "-1", "screened hybrid": "-1", "r²SCAN+rVV10": "0 or -1", "rev-vdW-DF2": "0 or -1"}, "charges_stable_within_the_gap": {"HSE06": [0, -1], "screened hybrid": [1, 0, -1]}, "charge_transition_levels": [{"transition": "(+1/0)", "from_the_vacuum_eV": {"HSE06": -5.66, "screened hybrid": -5.66, "r²SCAN+rVV10": -5.61, "rev-vdW-DF2": -5.58, "r²SCAN+rVV10 with spin–orbit coupling": -5.5}, "above_the_valence_band_eV": {"HSE06": -0.1, "screened hybrid": 0.18, "r²SCAN+rVV10": -0.18, "rev-vdW-DF2": -0.18, "r²SCAN+rVV10 with spin–orbit coupling": -0.33}, "below_the_conduction_band_eV": {"HSE06": 1.89, "screened hybrid": 2.1, "r²SCAN+rVV10": 1.63, "rev-vdW-DF2": 1.54, "r²SCAN+rVV10 with spin–orbit coupling": 1.5}}, {"transition": "(0/-1)", "from_the_vacuum_eV": {"HSE06": -4.82, "screened hybrid": -4.81, "r²SCAN+rVV10": -4.79, "rev-vdW-DF2": -4.82, "r²SCAN+rVV10 with spin–orbit coupling": -4.73}, "above_the_valence_band_eV": {"HSE06": 0.74, "screened hybrid": 1.03, "r²SCAN+rVV10": 0.64, "rev-vdW-DF2": 0.59, "r²SCAN+rVV10 with spin–orbit coupling": 0.44}, "below_the_conduction_band_eV": {"HSE06": 1.05, "screened hybrid": 1.25, "r²SCAN+rVV10": 0.81, "rev-vdW-DF2": 0.78, "r²SCAN+rVV10 with spin–orbit coupling": 0.72}}], "agreement_of_the_methods": "HSE06, r²SCAN+rVV10 and rev-vdW-DF2 agree on the sign of the formation energy from the elements, and span 0.25 eV, or 7% of the largest. HSE06, screened hybrid, r²SCAN+rVV10 and rev-vdW-DF2 agree on its charge at mid-gap, though a level lies close to there. From the vacuum, the 4 functionals' (+1/0) levels span 0.08 eV, or 4% of HSE06's gap. From the vacuum, the 4 functionals' (0/-1) levels span 0.03 eV, or 2% of HSE06's gap.", "states": [{"charge": 1, "method": "HSE06", "net_spin_μB": 0, "structure": "One B lies 0.96 Å inwards and 0.15 Å sideways from a site of Se, with 3 W at 2.06 and 2.19 (×2) Å and 1 Se at 2.33 Å.", "Bader_charges_e": ["B -0.49"], "one_electron_levels_in_the_gap_eV": {"HSE06": ["0.50: empty, 64% on W, 28% on Se, 9% on B"], "r²SCAN+rVV10 with spin–orbit coupling": ["0.12 (×2): empty"]}, "charge_correction_eV": 0.71, "nearest_atoms": ["B 0.00 0.00 0.64", "W 1.66 0.96 -0.12", "W -0.25 -2.06 -0.06", "W -1.91 0.82 -0.06", "Se -0.14 -0.08 -1.68", "Se -1.77 2.76 1.58", "Se 1.50 -2.91 1.58", "Se 3.21 -0.05 1.60", "Se 1.55 2.81 1.60", "Se -3.48 -0.11 1.63", "Se -1.84 -2.95 1.63", "W 3.24 -1.99 -0.03", "W -0.11 3.81 -0.03"], "next_states_found": [{"higher_by_eV": {"HSE06": 0.12}, "net_spin_μB": 2, "structure": "One B lies 0.96 Å inwards from a site of Se, with 3 W at 2.14 Å and 1 Se at 2.31 Å."}]}, {"charge": 0, "method": "HSE06", "net_spin_μB": 1, "structure": "One B lies 0.90 Å inwards and 0.10 Å sideways from a site of Se, with 3 W at 2.12 (×2) and 2.21 Å and 1 Se at 2.39 Å.", "largest_moments_μB": ["W 0.38", "W 0.17", "W 0.12", "B 0.06", "W 0.06"], "Bader_charges_e": ["B -0.47"], "one_electron_levels_in_the_gap_eV": {"HSE06": ["0.69: down, empty, 64% on W, 25% on Se, 10% on B"], "r²SCAN+rVV10 with spin–orbit coupling": ["0.21: empty"]}, "nearest_atoms": ["B 0.00 0.00 0.69", "W 1.75 0.87 -0.10", "W -1.78 0.86 -0.10", "W -0.03 -2.07 -0.09", "Se -0.02 -0.10 -1.70", "Se 1.64 -2.94 1.58", "Se -1.67 2.75 1.59", "Se 1.65 2.76 1.59", "Se -1.68 -2.95 1.59", "Se 3.32 -0.10 1.60", "Se -3.35 -0.10 1.61", "W -0.01 3.78 -0.04"]}, {"charge": -1, "method": "HSE06", "net_spin_μB": 0, "structure": "One B lies 0.84 Å inwards from a site of Se, with 3 W at 2.15 Å.", "Bader_charges_e": ["B -0.44"], "one_electron_levels_in_the_gap_eV": {"HSE06": ["0.19 (×2): filled, 68% on W, 26% on Se, 6% on B"], "r²SCAN+rVV10 with spin–orbit coupling": ["0.15 (×2): filled"]}, "charge_correction_eV": 0.71, "nearest_atoms": ["B 0.00 0.00 0.74", "W 0.00 -1.97 -0.11", "W 1.71 0.99 -0.11", "W -1.71 0.99 -0.11", "Se 0.00 0.00 -1.73", "Se -3.30 0.00 1.58", "Se -1.65 2.86 1.58", "Se 1.65 -2.85 1.58", "Se 3.29 0.00 1.58", "Se 1.64 2.86 1.58", "Se -1.65 -2.85 1.58"]}], "run_times": ["r²SCAN+rVV10 single point in our DFT code (48 atoms): 22 s on 4 vCPUs (AMD EPYC).", "r²SCAN+rVV10 rough relaxations of the search, up to eight in turn, in our DFT code, 14 runs (48 atoms): 104 to 1,700 s each on 4 vCPUs (AMD EPYC 9755).", "relaxations with a learned potential, and not DFT (48 atoms): 7 s on one shared H100.", "r²SCAN+rVV10 single point in our DFT code, 5 runs (108 atoms): 34 to 183 s each on 16 vCPUs (AMD EPYC, AMD EPYC 9755).", "r²SCAN+rVV10 relaxation in our DFT code, 9 runs (108 atoms): 116 to 870 s each on 16 vCPUs (AMD EPYC 9755, Intel Xeon 6975P-C).", "HSE06 single point in our DFT code (108 atoms): 14 s on one H200.", "HSE06 relaxation in our DFT code, 4 runs (108 atoms): 14 to 27 s each on one H100.", "HSE06 search for a lower electronic state in our DFT code, 3 runs (108 atoms): 43 to 57 s each on one H100.", "r²SCAN+rVV10 search for a lower electronic state in our DFT code, 3 runs (108 atoms): 451 to 810 s each on 16 vCPUs (AMD EPYC 9755, Intel Xeon 6975P-C).", "screened hybrid single point in our DFT code (108 atoms): 32 s on one H200.", "screened hybrid single point with a search for a lower electronic state in our DFT code, 3 runs (108 atoms): 48 to 114 s each on one H100.", "rev-vdW-DF2 single point in our DFT code (108 atoms): 33 s on 16 vCPUs (AMD EPYC).", "rev-vdW-DF2 relaxation with a search for a lower electronic state in our DFT code, 3 runs (108 atoms): 176 to 418 s each on 16 vCPUs (AMD EPYC 9755).", "r²SCAN+rVV10 spin–orbit single point in our DFT code (108 atoms): 16 s on one H200.", "r²SCAN+rVV10 spin–orbit single point with a search for a lower electronic state in our DFT code, 3 runs (108 atoms): 22 to 47 s each on one H100."]}